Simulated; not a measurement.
{"material": "amorphous SiO₂/largely crystalline HfO₂ with an oxide layer of 75% Lu and 25% Pm", "family": "dipole layers between amorphous silica and largely crystalline hafnia", "design": {"dopant": "Pm", "codopant": "Lu", "share": 75}, "added_cations_1e14_per_cm2": {"Lu": 5.44, "Pm": 1.81}, "method": "Learned potentials made this structure. NEP89 quenched the two films, and PET-MAD relaxed them, and then, with every mass set to 25 u, melted the middle of the stack at 5000 K, held it at 3200 K for 4.5 ps, cooled it to 1400 K in 9 ps and then to 100 K, and relaxed it. r²SCAN in our DFT code at 500 eV (PAW, Γ point, dipole correction) then relaxed it for up to 12 steps, towards 0.12 eV/Å. Atoms tagged 0 stayed where the potentials put them, and those tagged 2 moved as one body. The undoped stacks' and crystalline oxides' values were calculated beforehand in our DFT code, with the same PAW files. A threshold shift is the vacuum step of a blank, which is the same stack with a layer of HfO₂, less this stack's. The learned potential is poor for open 4f shells, so it melted La in place of Pm, and only the DFT relaxation tells the two apart. There Pm is trivalent, with its 4f electrons held in the core, so their levels are left out of the gap.", "check_against_measurements": "This method missed its check: for six elements, differences between mean shifts were 0.32 V off, where 0.25 was allowed and predicting no change gives 0.44. That supports a large change's direction, and not its size. The other quantities are unchecked. No measured shift was compared for Lu. No measured shift was compared for Pm.", "limits": "There is no silicon channel, gate metal or fixed charge, and the layer was put at the interface by hand. The potentials have no explicit long-range electrostatics. PET-MAD's energies favour large dipoles more than r²SCAN's do, so it probably exaggerates differences between layers. The slab's free faces can set its gap. The melt's height is fixed by an assumed volume for each oxide, which the added thickness mostly repeats.", "note": "This is one small glass. Its step scatters from glass to glass by 0.6 to 1.2 V, depending on the layer, so only the mean of many is a prediction. A state's shares are as our DFT code divides it among the atoms, and another division would give other shares.", "caution": "Some of these results are doubtful; see the notes after them.", "zero_of_the_shifts": "The blank only adds HfO₂ to HfO₂, which should shift nothing, yet its vacuum step lies 0.26 ± 0.05 V from that of the stack with no layer, for an unknown cause. So the zero of these shifts is unsure by about that much, and those from the blank were mostly more negative than the measured ones.", "threshold_shift_of_all_cells_V": {"mean": -0.288, "standard_error": 0.068, "cells": 128, "mean_from_the_stack_with_no_layer": -0.024}, "r2SCAN": {"vacuum_step_hafnia_less_silica_eV": -1.931, "slab_gap_eV": 4.121, "highest_filled_state_shares": {"O": 0.93, "Si": 0.04, "Hf": 0.0, "Lu": 0.03, "Pm": 0.0}, "lowest_empty_state_shares": {"O": 0.39, "Si": 0.0, "Hf": 0.59, "Lu": 0.01, "Pm": 0.01}, "threshold_shift_V": 0.382, "largest_force_left_eV_per_angstrom": 0.089, "dopants": {"Lu": {"effective_coordination_number": 5.0, "oxygen_bond_angstrom": 2.172, "share_of_its_oxygens_on_Si": 0.5, "share_of_its_oxygens_on_Hf": 0.64}, "Pm": {"effective_coordination_number": 5.44, "oxygen_bond_angstrom": 2.395, "share_of_its_oxygens_on_Si": 0.45, "share_of_its_oxygens_on_Hf": 0.64}}, "Si_O_Si_bridges": 39, "oxygens_on_one_Si": 18, "O_O_bonds": 0}, "structure_from_the_learned_potentials": {"cell_angstrom": [10.5, 10.5, 29.0], "elements": "O O Si O O O O O O O Si O O O Si Si O O Si Si O O Si Si O O Si O Si Si O Si Si Si Si Si O Si Si O Si O Si O O O O O Si O O O O O O Si O O O O O O O Si O O Si O O O O O Hf O O Hf O O O O O Hf Hf Hf O Hf O O O O Hf O O O Hf O O Hf Hf O O O O O O O Hf O O O Hf Hf Hf O O O O O O O O Hf O O O Hf Hf Hf O Hf O Hf O O Hf O O O O Hf Hf Hf O O O Lu O O O Lu O O O O Pm Lu Pm O Lu O O Lu Lu O", "tags": "01011101001011010000100101111100011100000000010100001111011111011111100021121221221111222221221111221121121221112112212122112112122221121122122111111111111111111111", "positions_angstrom": [[8.918, 8.432, 8.26], [5.053, 0.682, 10.939], [9.775, 1.052, 7.027], [7.102, 9.701, 10.17], [8.029, 3.6, 16.138], [2.62, 10.24, 12.122], [4.837, 8.443, 7.858], [5.094, 10.234, 20.032], [6.283, 1.078, 8.474], [0.777, 1.049, 6.439], [7.878, 8.798, 11.267], [5.702, 6.305, 5.43], [9.418, 8.32, 10.795], [4.956, 6.893, 9.891], [7.134, 6.383, 6.302], [2.547, 10.358, 13.732], [3.78, 4.45, 5.175], [2.109, 9.531, 5.315], [1.842, 8.138, 6.156], [5.511, 2.351, 7.829], [4.847, 9.16, 12.472], [2.535, 3.349, 7.129], [4.111, 5.93, 5.826], [7.968, 4.839, 10.094], [6.579, 3.515, 7.606], [1.734, 7.717, 16.936], [0.383, 1.882, 9.701], [0.971, 5.314, 11.509], [3.352, 4.962, 16.139], [9.523, 7.384, 9.416], [4.159, 5.885, 7.45], [8.142, 3.76, 7.328], [2.794, 3.078, 8.698], [8.114, 3.584, 14.498], [0.993, 4.969, 9.948], [3.52, 1.815, 15.644], [8.94, 2.442, 6.727], [2.239, 0.499, 6.013], [9.228, 8.556, 6.67], [8.087, 7.658, 5.9], [5.133, 6.892, 8.293], [8.111, 5.044, 6.303], [3.501, 2.99, 5.864], [4.367, 2.756, 8.897], [4.866, 2.257, 6.354], [0.016, 1.386, 11.17], [2.849, 6.98, 5.507], [6.428, 4.97, 10.585], [3.508, 9.333, 8.188], [3.264, 0.193, 7.294], [6.653, 6.576, 7.845], [2.259, 8.384, 7.725], [8.146, 9.692, 12.613], [0.334, 6.381, 9.226], [0.237, 3.529, 9.673], [4.023, 9.958, 11.29], [0.204, 7.961, 6.213], [2.468, 4.531, 9.405], [7.382, 1.78, 10.793], [8.775, 8.523, 18.646], [7.01, 7.459, 11.618], [0.988, 10.33, 14.287], [8.663, 4.085, 8.839], [6.467, 0.71, 10.072], [3.503, 9.5, 9.809], [8.365, 6.354, 9.774], [5.798, 6.376, 11.194], [1.962, 1.797, 9.262], [3.094, 9.15, 14.739], [9.102, 10.183, 6.418], [2.8, 1.732, 5.082], [9.939, 0.973, 8.647], [10.386, 8.055, 23.491], [0.207, 10.422, 17.874], [6.843, 10.044, 17.788], [6.885, 2.807, 23.494], [3.725, 7.567, 19.03], [1.638, 4.1, 23.866], [3.385, 1.332, 22.104], [6.461, 8.463, 14.903], [10.384, 9.306, 21.908], [3.386, 2.806, 23.492], [1.561, 9.669, 16.401], [1.932, 6.582, 18.629], [9.618, 3.754, 13.884], [0.19, 6.626, 16.007], [8.636, 1.661, 23.918], [3.385, 6.583, 22.106], [6.887, 6.582, 22.106], [8.634, 9.35, 23.866], [8.636, 5.47, 22.393], [8.676, 0.027, 20.292], [10.386, 6.584, 22.102], [1.634, 1.659, 23.916], [10.291, 9.444, 19.641], [8.313, 10.237, 15.421], [2.946, 10.069, 17.976], [0.012, 4.202, 19.627], [3.386, 8.056, 23.493], [5.135, 1.66, 23.918], [7.176, 2.174, 18.67], [8.618, 4.735, 20.153], [10.385, 1.333, 22.105], [6.432, 7.559, 19.816], [3.424, 1.21, 14.088], [5.136, 6.91, 23.918], [6.899, 5.464, 16.143], [6.885, 9.305, 21.909], [10.385, 4.057, 21.912], [4.96, 1.223, 16.136], [7.064, 9.364, 19.708], [7.868, 8.578, 16.615], [6.887, 8.055, 23.493], [1.751, 5.378, 20.236], [3.49, 2.428, 18.259], [5.131, 4.1, 23.866], [8.632, 4.102, 23.868], [5.098, 5.176, 20.238], [6.886, 1.333, 22.106], [5.131, 2.628, 20.134], [8.638, 6.909, 23.918], [5.135, 0.219, 22.393], [10.231, 2.723, 18.342], [1.646, 2.949, 20.045], [3.385, 4.056, 21.908], [5.358, 6.492, 18.664], [6.787, 3.784, 19.781], [1.634, 0.22, 22.391], [0.264, 5.609, 18.016], [5.135, 5.47, 22.394], [5.135, 9.35, 23.866], [8.634, 0.221, 22.393], [6.885, 4.055, 21.91], [8.609, 6.538, 16.216], [3.184, 9.327, 19.792], [1.634, 9.35, 23.864], [6.369, 7.24, 17.126], [7.633, 2.153, 13.9], [3.386, 9.304, 21.909], [10.386, 2.806, 23.494], [3.481, 3.741, 19.781], [1.635, 5.47, 22.394], [1.634, 6.91, 23.918], [1.912, 5.493, 15.625], [8.713, 4.296, 11.421], [9.726, 9.199, 14.004], [3.398, 5.155, 17.871], [4.902, 6.252, 12.497], [4.681, 5.814, 15.647], [4.708, 7.57, 14.068], [6.357, 4.76, 18.006], [10.134, 8.634, 16.073], [2.118, 1.231, 16.273], [10.325, 7.097, 14.04], [6.258, 0.138, 14.071], [8.884, 2.274, 12.041], [8.678, 1.514, 17.153], [1.589, 0.114, 20.243], [9.888, 5.501, 12.722], [3.558, 3.433, 15.663], [1.333, 8.133, 19.738], [1.599, 1.527, 18.486], [5.233, 1.22, 18.332], [7.241, 4.93, 14.204]]}, "structure_after_r2SCAN": {"cell_angstrom": [10.5, 10.5, 29.0], "elements": "O O Si O O O O O O O Si O O O Si Si O O Si Si O O Si Si O O Si O Si Si O Si Si Si Si Si O Si Si O Si O Si O O O O O Si O O O O O O Si O O O O O O O Si O O Si O O O O O Hf O O Hf O O O O O Hf Hf Hf O Hf O O O O Hf O O O Hf O O Hf Hf O O O O O O O Hf O O O Hf Hf Hf O O O O O O O O Hf O O O Hf Hf Hf O Hf O Hf O O Hf O O O O Hf Hf Hf O O O Lu O O O Lu O O O O Pm Lu Pm O Lu O O Lu Lu O", "tags": "01011101001011010000100101111100011100000000010100001111011111011111100021121221221111222221221111221121121221112112212122112112122221121122122111111111111111111111", "positions_angstrom": [[8.918, 8.432, 8.26], [5.085, 0.768, 10.931], [9.775, 1.052, 7.027], [7.039, 9.686, 10.125], [7.904, 3.561, 16.022], [2.623, 10.322, 12.023], [4.837, 8.443, 7.858], [5.091, 10.38, 19.872], [6.283, 1.078, 8.474], [0.777, 1.049, 6.439], [7.801, 8.807, 11.245], [5.702, 6.305, 5.43], [9.35, 8.326, 10.81], [4.931, 6.873, 9.885], [7.134, 6.383, 6.302], [2.534, 10.489, 13.619], [3.78, 4.45, 5.175], [2.109, 9.531, 5.315], [1.842, 8.138, 6.156], [5.511, 2.351, 7.829], [4.865, 9.272, 12.452], [2.535, 3.349, 7.129], [4.111, 5.93, 5.826], [7.944, 4.857, 10.083], [6.579, 3.515, 7.606], [1.714, 7.872, 16.802], [0.398, 1.826, 9.719], [1.017, 5.29, 11.562], [3.351, 5.084, 16.004], [9.482, 7.381, 9.434], [4.159, 5.885, 7.45], [8.142, 3.76, 7.328], [2.794, 3.078, 8.698], [8.052, 3.588, 14.394], [0.967, 4.934, 10.003], [3.526, 1.944, 15.478], [8.94, 2.442, 6.727], [2.239, 0.499, 6.013], [9.228, 8.556, 6.67], [8.087, 7.658, 5.9], [5.133, 6.892, 8.293], [8.111, 5.044, 6.303], [3.501, 2.99, 5.864], [4.367, 2.756, 8.897], [4.866, 2.257, 6.354], [0.042, 1.256, 11.171], [2.849, 6.98, 5.507], [6.411, 4.964, 10.61], [3.508, 9.333, 8.188], [3.264, 0.193, 7.294], [6.653, 6.576, 7.845], [2.259, 8.384, 7.725], [8.046, 9.76, 12.555], [0.279, 6.347, 9.306], [0.204, 3.472, 9.808], [4.05, 10.046, 11.25], [0.204, 7.961, 6.213], [2.418, 4.512, 9.401], [7.462, 1.78, 10.715], [8.773, 8.651, 18.53], [6.95, 7.472, 11.623], [0.971, 10.453, 14.162], [8.663, 4.085, 8.839], [6.489, 0.728, 10.053], [3.545, 9.532, 9.796], [8.288, 6.379, 9.738], [5.76, 6.368, 11.194], [1.964, 1.792, 9.253], [3.08, 9.301, 14.65], [9.102, 10.183, 6.418], [2.8, 1.732, 5.082], [9.939, 0.973, 8.647], [10.383, 8.204, 23.33], [0.162, 10.587, 17.716], [6.861, 10.198, 17.643], [6.883, 2.956, 23.333], [3.728, 7.724, 18.859], [1.636, 4.25, 23.705], [3.383, 1.481, 21.943], [6.478, 8.603, 14.806], [10.381, 9.456, 21.747], [3.383, 2.955, 23.331], [1.536, 9.813, 16.26], [1.945, 6.732, 18.486], [9.599, 3.667, 13.859], [0.179, 6.77, 15.903], [8.633, 1.811, 23.757], [3.383, 6.732, 21.945], [6.884, 6.731, 21.945], [8.632, 9.5, 23.705], [8.633, 5.619, 22.232], [8.684, 0.178, 20.138], [10.384, 6.734, 21.941], [1.632, 1.809, 23.755], [10.29, 9.587, 19.488], [8.297, 10.43, 15.302], [2.93, 10.218, 17.823], [-0.004, 4.351, 19.442], [3.383, 8.205, 23.332], [5.133, 1.809, 23.756], [7.176, 2.288, 18.562], [8.615, 4.877, 20.002], [10.382, 1.482, 21.944], [6.428, 7.704, 19.664], [3.425, 1.339, 13.929], [5.134, 7.059, 23.757], [6.915, 5.566, 16.019], [6.882, 9.455, 21.748], [10.382, 4.206, 21.75], [4.966, 1.342, 15.964], [7.073, 9.502, 19.56], [7.847, 8.721, 16.455], [6.884, 8.204, 23.332], [1.74, 5.534, 20.082], [3.489, 2.576, 18.099], [5.129, 4.25, 23.706], [8.63, 4.251, 23.707], [5.095, 5.324, 20.084], [6.883, 1.482, 21.945], [5.12, 2.775, 19.985], [8.635, 7.059, 23.757], [5.133, 0.369, 22.232], [10.203, 2.876, 18.155], [1.631, 3.11, 19.874], [3.383, 4.205, 21.747], [5.361, 6.639, 18.513], [6.787, 3.913, 19.632], [1.632, 0.369, 22.23], [0.267, 5.756, 17.87], [5.133, 5.619, 22.233], [5.132, 9.499, 23.705], [8.632, 0.37, 22.232], [6.883, 4.204, 21.749], [8.615, 6.632, 16.119], [3.176, 9.478, 19.626], [1.631, 9.5, 23.703], [6.377, 7.361, 16.981], [7.492, 2.232, 13.703], [3.383, 9.454, 21.748], [10.383, 2.955, 23.333], [3.475, 3.887, 19.617], [1.632, 5.62, 22.233], [1.632, 7.059, 23.757], [1.911, 5.632, 15.508], [8.727, 4.361, 11.407], [9.713, 9.301, 13.843], [3.391, 5.284, 17.727], [4.843, 6.289, 12.489], [4.695, 5.924, 15.544], [4.691, 7.694, 13.993], [6.376, 4.897, 17.878], [10.09, 8.766, 15.923], [2.123, 1.371, 16.109], [10.31, 7.196, 13.926], [6.266, 0.245, 13.962], [8.945, 2.3, 11.976], [8.649, 1.596, 17.082], [1.583, 0.272, 20.08], [9.919, 5.474, 12.758], [3.552, 3.561, 15.507], [1.334, 8.28, 19.59], [1.58, 1.691, 18.311], [5.233, 1.354, 18.178], [7.33, 5.022, 14.099]]}, "notes_on_the_results": {"known_limit": "Where our DFT code holds a lanthanide's 4f shell in the core, it uses pslibrary's PAW files with an added f projector. That projector was set by agreement with VASP, so a repeat in VASP isn't wholly independent. "}, "run_times": ["melt and quench of 2 cells with the learned potential PET-MAD, 64 runs (164 atoms): 2,552 to 5,030 s each on 4 vCPUs (AMD EPYC, Intel Xeon).", "r²SCAN relaxation in our DFT code, 128 runs (164 atoms): 147 to 1,136 s each on 16 vCPUs (AMD EPYC, Intel Xeon).", "HSE06 single point in our DFT code, 4 runs (164 atoms): 464 to 1,301 s each on 16 vCPUs (AMD EPYC, Intel Xeon)."]}